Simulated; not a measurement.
{"formula": "Ag8SeF6", "space_group": "R-3", "property": "electric field gradients and quadrupole couplings", "method": {"name": "r²SCAN", "program": "dft", "known_error": "In our tests on 74 crystals, 83 quadrupole couplings of various elements lay typically 10% from the measured ones, and within 25% four times in five, though small ones can be far off."}, "notes": ["The gradients are for atoms at rest. Vzz is the tensor's principal value of largest size. A site's number counts its element's sites in the structure's order.", "The remaining notes are on the crystal's structure and ground state.", "r²SCAN puts Cu's and Ag's filled d levels too high, so such a compound's gap is typically 1 to 2 eV too narrow, and can close."], "values": {"sites": {"Ag1": {"Vzz_1e21_V_per_m2": 9.89, "asymmetry": 0.0, "Vzz_axis": "along c"}, "Ag2": {"Vzz_1e21_V_per_m2": -7.96, "asymmetry": 0.21, "Vzz_axis": "towards a neighbouring F"}, "Se": {"Vzz_1e21_V_per_m2": 12.3, "asymmetry": 0.0}, "F": {"Vzz_1e21_V_per_m2": 5.39, "asymmetry": 0.44}}}, "structure": {"cell": {"a": 9.432, "c": 9.549}, "sites": [["Ag", "6c", 0, 0, 0.3421], ["Ag", "18f", 0.0204, 0.2363, 0.1466], ["Se", "3a", 0, 0, 0], ["F", "18f", 0.0307, 0.2533, 0.6189]], "relaxed_in": "r²SCAN", "starting_structure": "a calculated one from the Alexandria database"}, "ground_state": {"method": "r²SCAN", "program": "dft", "energy_above_hull_meV_per_atom": 20, "magnetic_order": "none"}, "notes_on_the_results": {"notes": ["By Löwdin's projections, Ag1's d orbitals hold 9.90 electrons, and dxy + dx²−y² − (dxz + dyz)/2 − dz² is +0.01, with z along the axis of Vzz; Ag2's d orbitals hold 9.87 electrons, and dxy + dx²−y² − (dxz + dyz)/2 − dz² is +0.08, with z along the axis of Vzz. These counts move charge from anions to cations, so they compare only between sites with like neighbours, and to about 0.03 electron. A positive imbalance makes Vzz more positive, but uneven p orbitals, which aren't counted, often outweigh it."]}, "run_times": {"this_property": ["r²SCAN single point with electric field gradients, 2 runs (15 atoms): 13 s (432 k-points) and 21 s (896 k-points) on 16 vCPUs (AMD EPYC).", "r²SCAN single point (15 atoms, 432 k-points): 19 s on 16 vCPUs (AMD EPYC).", "Together these used 14 vCPU-minutes."]}}